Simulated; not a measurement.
{"formula": "YPtAl5", "space_group": "P4/mmm", "property": "relaxed structure and formation energy", "method": {"name": "r²SCAN", "program": "dft", "known_error": "On alloys and other crystals with few anions or none in our tests, it missed measured formation enthalpies by 0.05 eV per atom and volumes by 1.5% on average. Its competing phases and elements may have used any of our builds. Put on one zero, their energies agreed within 0.13 meV per atom in nine of ten, but about one magnetic run in fifty ended in another state."}, "notes": ["A learned potential took the relaxation's first steps, and DFT finished it. No distortion of lower symmetry was looked for, except any that an order of spins or orbitals brings, so the crystal may be unstable against one.", "The values with spin–orbit coupling rest on a further run, with no atom moved. All the others leave it out.", "The hull is built from a list of measured and predicted phases of these elements, in the same method. Most of those were relaxed by a learned potential and then loosely by DFT, which in a few left the potential's cell as it was.", "In our tests the cohesive energies of 22 transition metals missed by 0.4 eV per atom on average, and a compound carries its elements' errors in proportion.", "The states at the Fermi level are averaged over about 0.1 eV.", "A label such as Al1 counts that element's sites, in the structure's order.", "The formation energy is relative to hcp Y (ferromagnetic in r²SCAN, unlike the real metal; the moments lower that metal by about 40 meV per Y atom), fcc Pt and fcc Al.", "Our list of phases has no other structure of this formula, so none was compared."], "structure": {"cell": {"a": 4.3, "c": 6.899}, "sites": [["Y", "1a", 0, 0, 0], ["Pt", "1b", 0, 0, 0.5], ["Al", "1c", 0.5, 0.5, 0], ["Al", "4i", 0, 0.5, 0.2998]], "relaxed_in": "r²SCAN", "before_relaxation": {"source": "a calculated one from the Alexandria database", "space_group": "P4/mmm", "cell": {"a": 4.317, "c": 6.931}, "sites": [["Y", "1a", 0, 0, 0], ["Pt", "1b", 0, 0, 0.5], ["Al", "1c", 0.5, 0.5, 0], ["Al", "4i", 0, 0.5, 0.2987]]}}, "values": {"formation_energy_eV_per_atom": -0.673, "energy_above_hull_meV_per_atom": 59, "cohesive_energy_eV_per_atom": 4.64, "band_gap_eV": 0.0, "states_at_fermi_level_per_eV_per_atom": 0.3, "unenhanced_sommerfeld_coefficient_mJ_per_K2_per_mol_of_atoms": 0.72, "density_g_per_cm3": 5.45, "volume_Å3_per_atom": 18.23, "magnetic_order": "none", "formation_energy_with_spin_orbit_eV_per_atom": -0.67, "band_gap_with_spin_orbit_eV": 0.0, "states_at_fermi_level_with_spin_orbit_per_eV_per_atom": 0.31, "dimensions_of_bonding": 3, "is_polar": false, "nearest_neighbours_Å": {"Pt–Al": 2.56, "Al–Al": 2.76, "Y–Al": 2.98}, "neighbours": {"Y": "12 Al (8 at 2.98 and 4 at 3.04 Å)", "Pt": "8 Al at 2.56 Å [cube]", "Al1": "8 Al at 2.98 Å and 4 Y at 3.04 Å [cuboctahedron]", "Al2": "2 Pt at 2.56 Å, 7 Al (1 at 2.76, 2 at 2.98 and 4 at 3.04 Å) and 2 Y at 2.98 Å"}, "shortest_distances_of_other_pairs_Å": {"Y–Pt": 3.45}, "lowest_mixture_of_other_formulas": [{"formula": "Y4Pt9Al24", "space_group": "P-1", "share_of_atoms": 0.587, "formation_energy_eV_per_atom": -0.993, "structure_is_by_analogy": true}, {"formula": "YAl3", "space_group": "P6_3/mmc", "share_of_atoms": 0.318, "formation_energy_eV_per_atom": -0.468, "structure_is_from": "the Materials Project"}, {"formula": "Al", "share_of_atoms": 0.095}], "energy_above_that_mixture_meV_per_atom": 59}, "notes_on_the_results": {"notes": ["The relaxed crystal is itself among the listed phases, one from Alexandria.", "No moments survive from a start with parallel spins."]}, "run_times": {"relaxation_and_ground_state": ["The learned potential PET-MAD, first guess at the structure, which DFT may not use (7 atoms): 11 s on 4 vCPUs (AMD EPYC).", "r²SCAN single point, 4 runs (7 atoms): from 8 s (256 k-points, light settings) to 9 s (256 k-points, spin-polarised, light settings) on 4 vCPUs, summing to 35 s.", "r²SCAN relaxation (7 atoms, 294 k-points, 4 steps): 10 s on 4 vCPUs (AMD EPYC).", "r²SCAN single point with band energies (7 atoms, 384 k-points, bands at 179 k-points): 12 s on 4 vCPUs (AMD EPYC).", "r²SCAN single point with density of states (7 atoms, 245 k-points, 1,960-point k-mesh for the density of states): 10 s on 4 vCPUs (AMD EPYC).", "r²SCAN+SOC single point with density of states (7 atoms, 245 k-points, 1,960-point k-mesh for the density of states): 12 s on 16 vCPUs (AMD EPYC).", "Together these used 8.4 vCPU-minutes."]}}